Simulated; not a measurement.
{"formula": "Cs2RbK2ReO6", "space_group": "C2/m", "property": "refractive index and optical absorption", "method": {"name": "r²SCAN by independent particles, moved to HSE06's gap, without excitons, local fields, phonons or spin–orbit coupling", "program": "dft", "known_error": "In our tests on 54 crystals with direct gaps over 1.2 eV, it missed the refractive index measured below the gap by 3% on average, while Abbe numbers were about a quarter too high, and absorption near the edge was often only half the measured."}, "notes": ["If p, d or f levels of Re form a band edge, spin–orbit coupling mixes them, which can brighten a weak or forbidden transition, though not one that parity forbids.", "The onsets share the error of HSE06's gap. In our tests on 25 oxides of early transition metals to which it gave 2 to 4 eV, HSE06 missed the measured gap, mostly an edge of absorption, by 0.4 eV on average, and was usually too wide.", "Coordinates of k are in the reciprocal axes of the conventional cell.", "The remaining notes are on the crystal's structure and ground state.", "The gap in r²SCAN is typically 20 to 30% too narrow, by our tests."], "structure": {"cell": {"a": 6.441, "b": 11.252, "c": 6.664, "beta": 110.33}, "sites": [["Cs", "4g", 0, 0.3274, 0], ["Rb", "2a", 0, 0, 0], ["K", "4h", 0, 0.1663, 0.5], ["Re", "2d", 0, 0.5, 0.5], ["O", "4i", 0.3215, 0, 0.6756], ["O", "8j", 0.1838, 0.3808, 0.6748]], "relaxed_in": "r²SCAN", "starting_structure": "a calculated one from the Open Quantum Materials Database"}, "values": {"refractive_index_at_long_wavelengths": 1.96, "electronic_permittivity": 3.84, "refractive_index_at_589_nm": 2.04, "refractive_index_at_589_nm_by_polarisation": {"at 9° from a": 2.01, "along b": 2.02, "nearly perpendicular to the ab plane": 2.08}, "birefringence_at_long_wavelengths": 0.052, "birefringence_at_589_nm": 0.066, "abbe_number": 16, "onset_of_direct_absorption_at_1_per_μm_eV": 3.97, "onset_above_band_gap_eV": 0.38, "onset_of_direct_absorption_at_10_per_μm_eV": 4.21, "direct_absorption_at_589_nm_per_μm": 0, "efficiency_of_an_ideal_solar_cell_0.5_μm_thick_by_direct_absorption_percent": 0.1}, "ground_state": {"method": "r²SCAN", "program": "dft", "energy_above_hull_meV_per_atom": 8, "magnetic_order": "none"}, "notes_on_the_results": {"notes": ["Every transition is moved up by 0.95 eV, which makes the least direct gap 3.60 eV, as in HSE06. That is also its band gap, to within 0.02 eV.", "The transition across r²SCAN's least direct gap, at the zone-boundary point k = (0, 1, 0), is forbidden or nearly so: its Kane energy 2|p|²/m is under 0.01 eV. The first transition at that point whose mean Kane energy is 1 eV or more lies 1.06 eV higher.", "Direct absorption that is under 1 per μm, but can still matter in a thick piece, begins at the least direct gap of 3.60 eV.", "The polarisations' onsets lie close together: their spread, from where one reaches 1 per μm to where all do, is 0.07 eV.", "Up to 11 eV, the mean ε₂, smoothed by 0.1 eV, has peaks of 9.9 at 4.7 eV, 2.7 at 6.2 eV, 2.5 at 8.6 eV and 2.6 at 9.6 eV."]}, "run_times": {"this_property": ["HSE06 single point with band energies (12 atoms, 36 k-points, bands at 5 k-points): 29 s on 16 vCPUs (Intel Xeon).", "r²SCAN single point with independent-particle optics (12 atoms, 80 k-points, 98 bands, k·p interpolation between the k-points): 36 s on 4 vCPUs (AMD EPYC).", "r²SCAN single point with independent-particle optics (12 atoms, 80 k-points, 1 k-point for the optics, 27 empty bands): 10 s on 4 vCPUs (AMD EPYC).", "Together these used 11 vCPU-minutes."]}}